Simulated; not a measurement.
{"formula": "Hf2ZrCo2", "space_group": "P4/mbm", "property": "plasma frequency and Fermi velocity", "method": {"name": "r²SCAN", "program": "The DFT code and BoltzTraP2 26.3.1", "known_error": "In our tests on 28 metals, its plasma frequencies missed the measured ones by 13% in the median and were mostly too high, most of all in the magnets Fe and FeSn, at 1.7 and 2.6 times the measured."}, "notes": ["BoltzTraP2 interpolated the bands from 500 irreducible k-points. The sums over the Fermi surface are at 300 K, without spin–orbit coupling. The plasma frequency is Drude's, unscreened. All electrons are taken to have one mean free path λ, which isn't calculated. Correlations that make electrons heavier are left out.", "These are the figures of the magnetic order that is given, and can change much with that order.", "The remaining notes are on the crystal's structure and ground state.", "r²SCAN puts the magnetic metals Cr, Fe and Co too low in energy beside many of their compounds, so one that has been made can seem unstable, most of all where that element is among its competing phases.", "r²SCAN can give a metal moments that are too large, or that the real one lacks, and can choose the wrong order."], "structure": {"cell": {"a": 7.303, "c": 3.239}, "sites": [["Hf", "4g", 0.1595, 0.6595, 0], ["Zr", "2b", 0, 0, 0.5], ["Co", "4h", 0.3682, 0.8682, 0.5]], "relaxed_in": "r²SCAN", "starting_structure": "a calculated one from the Alexandria database"}, "values": {"plasma_frequency_eV": 2.62, "rms_fermi_velocity_1e5_m_per_s": 2.01, "resistivity_times_mean_free_path_1e-16_ohm_m2": 15.5, "lowest_plasma_frequency_eV": 2.19, "highest_plasma_frequency_eV": 3.31, "resistivity_times_mean_free_path_along_best_axis_1e-16_ohm_m2": 9.82, "resistivity_times_mean_free_path_along_worst_axis_1e-16_ohm_m2": 21.8}, "ground_state": {"method": "r²SCAN", "program": "dft", "energy_above_hull_meV_per_atom": 181, "magnetic_order": "antiferromagnetic"}, "notes_on_the_results": {"notes": ["The plasma frequency is 2.19 eV in the ab plane and 3.31 along c, with a root mean square of 2.62. On their own k-mesh, these sums have 1.12 states per eV and atom at the Fermi level.", "The resistivity times λ is 21.8 × 10⁻¹⁶ Ω m² in the ab plane and 9.82 along c, with a harmonic mean of 15.5."]}, "run_times": {"this_property": ["r²SCAN single point with band energies, 5 runs (10 atoms, 500 k-points, spin-polarised): from 23 s (bands at 208 k-points) to 78 s (bands at 320 k-points) on 16 vCPUs, summing to 5.0 min.", "BoltzTraP2, band interpolation and Boltzmann transport, 3 runs (10 atoms, 16 bands): from 4 s (84 irreducible k-points) to 5 s (500 irreducible k-points) on 4 vCPUs (AMD EPYC), summing to 13 s.", "Together these used 81 vCPU-minutes."]}}